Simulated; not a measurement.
{"material": "amorphous Ge₄₃Sb₂₃Se₁₈Te₁₆", "family": "selector and phase-change alloys", "design": {"base": "Ge", "second": "Se", "second_percent": 18, "third": "Sb", "third_percent": 23, "fourth": "Te", "fourth_percent": 16}, "nominal_atomic_percent": {"Ge": 43.0, "Sb": 23.0, "Se": 18.0, "Te": 16.0}, "method": "One cell of this glass, which learned potentials quenched from the melt and DFT then relaxed. One cell's values scatter about the glass's. The melts were cooled under a load, which was chosen to bring six trial glasses near their measured densities. So fast a quench leaves more disorder than a real glass has, and the composition may really crystallise or unmix. VASP then calculated the cells in r²SCAN+rVV10 at one k-point, without spin. A cell counts as relaxed if no force is over 0.15 eV/Å. A learned potential proposes how the ions follow a strain or a field, and directions in which it slides are pinned. That can leave one cell's modulus a fifth too high. The moduli are Voigt's averages, an upper bound. Neighbours are counted within 0.4 Å of the sum of their covalent radii but not across four-membered rings, and their means are over the atoms. The mean bond length averages each kind of bond's median. The formation energy is from the elements' crystals and molecules, whose runs had their own cutoff and k-meshes, with no correction. The electrons' responses are plain r²SCAN's. The spectrum is of independent electrons on a finer mesh, with the empty bands raised by HSE06's shift. Tauc's line is fitted where α is 100,000 to 400,000 per cm. The index is at 1550 nm, from that spectrum alone. The index leaves out the defects' absorption, below the Tauc gap or under 0.25 eV in r²SCAN. A nearly gapless cell's index can be a fifth from the others'.", "check_against_measurements": {"summary": "Against measurements on chalcogenide films and glasses, this method's mean error, and its root-mean-square error in a change, were: density 3% low and 4% (32 cases, and 1 with no value); Young's modulus 14% low and 20% (32 cases); index 7% high and 11% (18 cases); dielectric constant κ 4% high and 24% (8 cases, and 2 with no value); Tauc gap 22% low and 29% (27 cases). Over amorphous materials of all sorts, they were 1% high and 2% for 50 bond lengths, and 1% high and 13% for 53 coordination numbers. Between like materials the Tauc gap did no better than predicting no change. There were too few cases to judge dielectric constant κ. No formation energy or thermal conductivity was compared.", "properties": {"density": {"bar": "met", "least_change_taken_as_resolved": "10%"}, "Young's modulus": {"bar": "missed, with an error in a change of 20%, against a bar of 13% and 44% for predicting no change", "least_change_taken_as_resolved": "22%"}, "refractive index": {"bar": "missed, with an error in a change of 11%, against a bar of 3.5% and 22% for predicting no change", "least_change_taken_as_resolved": "13%"}, "mean bond length": {"bar": "missed, with an error in a change of 2.7% among films, against a bar of 2% and 22% for predicting no change", "least_change_taken_as_resolved": "4%"}, "mean coordination number": {"bar": "missed, with an error in a change of 13% (15% among films), against a bar of 10% and 69% for predicting no change", "least_change_taken_as_resolved": "17%"}}, "failed": {"Tauc gap, between like materials": "an error in a change of 29%, against a bar of 9% and 24% for predicting no change"}}, "atoms_in_the_cell": {"Ge": 42, "Sb": 22, "Se": 18, "Te": 16}, "density_g_per_cm3": 5.391, "youngs_modulus_gpa": 35.539, "mean_coordination": 3.102, "mean_bond_length_angstrom": 2.615, "formation_energy_ev_per_atom": 0.028, "refractive_index": 4.685, "tauc_gap_ev": 0.481, "bulk_modulus_gpa": 25.372, "shear_modulus_gpa": 14.03, "hse06_gap_between_levels_at_gamma_ev": 0.726, "failures": ["It gave no response to a field. Its ε∞ was very uneven or far too large, as a level in the gap can make it, and is left out."], "structure_from_the_learned_potential": {"cubic_cell_side_angstrom": 14.083, "positions_angstrom": {"Ge": [[12.305, 8.05, 13.883], [6.821, 3.889, 8.121], [6.094, 13.952, 1.291], [10.919, 1.177, 8.531], [11.186, 6.2, 3.778], [4.796, 6.082, 5.963], [13.294, 11.772, 3.472], [10.726, 8.656, 3.757], [1.403, 7.941, 11.269], [13.137, 6.571, 9.034], [10.357, 9.616, 0.063], [3.043, 9.026, 3.01], [3.067, 6.644, 13.975], [11.734, 8.391, 9.993], [13.543, 11.775, 0.969], [5.187, 6.462, 12.729], [3.266, 2.658, 7.252], [11.472, 11.807, 13.678], [11.704, 12.425, 11.26], [10.704, 0.187, 5.529], [1.274, 10.69, 13.701], [12.619, 4.506, 10.426], [13.82, 8.288, 5.635], [5.559, 9.977, 4.924], [0.261, 2.839, 9.655], [7.556, 12.64, 6.817], [5.58, 11.342, 9.194], [13.031, 9.334, 3.579], [1.915, 8.576, 0.896], [3.64, 9.175, 11.536], [8.966, 3.531, 10.46], [2.123, 8.024, 5.111], [13.812, 7.917, 1.732], [0.021, 2.271, 5.585], [13.358, 0.758, 8.734], [2.138, 1.124, 1.712], [4.098, 1.715, 5.041], [11.854, 5.792, 12.832], [10.087, 9.41, 6.01], [4.463, 2.948, 0.406], [3.477, 11.616, 0.256], [7.749, 10.262, 6.124]], "Sb": [[8.629, 13.309, 9.198], [2.818, 11.713, 2.888], [8.404, 8.83, 12.506], [13.304, 1.864, 13.339], [10.141, 13.802, 0.806], [8.161, 3.8, 5.797], [2.386, 2.345, 11.207], [3.732, 9.213, 6.829], [10.651, 12.371, 3.271], [13.895, 9.962, 7.715], [9.971, 7.193, 7.47], [0.957, 4.063, 7.371], [12.457, 6.072, 6.383], [14.079, 12.638, 10.051], [10.229, 10.859, 9.626], [7.306, 6.815, 0.26], [10.825, 3.964, 0.454], [13.427, 9.486, 11.899], [9.989, 6.852, 11.239], [11.47, 11.459, 7.075], [9.022, 10.086, 2.35], [8.195, 4.189, 13.244]], "Se": [[1.394, 7.223, 8.98], [5.198, 12.629, 7.216], [10.932, 3.678, 8.676], [4.896, 9.864, 13.496], [1.292, 3.063, 0.367], [7.249, 1.985, 9.479], [4.493, 4.601, 8.108], [8.298, 6.446, 5.592], [2.582, 5.718, 5.018], [9.535, 5.133, 2.416], [0.149, 0.129, 6.587], [4.365, 13.689, 13.605], [5.353, 8.384, 3.149], [3.373, 10.999, 10.052], [6.71, 12.598, 10.807], [5.121, 7.579, 10.612], [7.758, 5.515, 9.562], [1.904, 2.424, 3.937]], "Te": [[13.501, 0.304, 1.626], [5.124, 3.957, 12.032], [13.493, 5.511, 2.626], [1.921, 11.372, 6.437], [5.375, 12.376, 3.739], [1.212, 5.628, 12.485], [11.744, 2.548, 4.508], [7.041, 9.268, 8.438], [8.007, 0.52, 5.168], [5.678, 3.997, 4.413], [3.546, 0.885, 9.137], [1.106, 13.996, 12.228], [10.757, 0.835, 11.296], [7.832, 12.456, 0.027], [7.081, 2.477, 1.163], [3.856, 5.175, 1.8]]}}, "structure_relaxed_by_dft": {"cubic_cell_side_angstrom": 14.147, "positions_angstrom": {"Ge": [[12.424, 8.174, 13.887], [6.806, 3.524, 8.06], [6.241, 14.052, 1.41], [10.795, 1.567, 9.061], [11.295, 6.182, 3.825], [4.769, 5.924, 6.055], [13.419, 11.752, 3.535], [10.766, 8.622, 3.714], [1.525, 8.009, 11.345], [13.239, 6.843, 9.053], [10.438, 9.695, 0.058], [2.973, 9.041, 3.106], [3.181, 6.741, 14.061], [11.858, 8.688, 10.095], [13.604, 11.801, 1.01], [5.32, 6.564, 12.808], [3.085, 2.534, 7.241], [11.556, 11.857, 13.771], [11.759, 12.511, 11.362], [10.705, 0.173, 5.438], [1.301, 10.721, 13.852], [12.914, 4.904, 10.698], [13.835, 8.273, 5.613], [5.587, 10.05, 4.898], [0.291, 3.022, 9.812], [7.588, 12.674, 6.766], [5.664, 11.358, 9.216], [13.069, 9.325, 3.534], [1.93, 8.588, 0.95], [3.737, 9.294, 11.632], [8.721, 3.34, 10.682], [2.105, 8.007, 5.211], [13.87, 7.895, 1.699], [14.073, 2.246, 5.62], [13.222, 0.974, 8.995], [3.19, 1.375, 1.303], [3.956, 1.523, 5.118], [11.769, 6.03, 12.789], [10.153, 9.289, 6.017], [4.838, 3.17, 0.445], [3.494, 11.659, 0.38], [7.807, 10.248, 6.105]], "Sb": [[8.533, 13.688, 9.111], [2.603, 11.736, 3.046], [8.47, 9.069, 12.52], [13.535, 1.857, 13.406], [10.337, 13.898, 0.884], [8.11, 3.679, 5.673], [2.478, 2.2, 11.188], [3.694, 9.435, 6.813], [10.78, 12.401, 3.309], [13.93, 10.072, 7.584], [9.877, 7.052, 7.47], [0.896, 4.091, 7.371], [12.423, 6.045, 6.383], [14.087, 12.821, 10.061], [10.358, 10.924, 9.628], [7.496, 6.988, 0.202], [11.141, 4.148, 0.51], [13.656, 9.615, 11.972], [9.923, 7.089, 11.112], [11.455, 11.468, 6.961], [9.077, 10.134, 2.366], [8.54, 4.419, 13.312]], "Se": [[1.437, 7.425, 9.016], [5.225, 12.642, 7.256], [10.931, 4.068, 9.444], [5.023, 10.061, 13.557], [1.626, 2.958, 0.114], [6.645, 1.446, 9.269], [4.487, 4.306, 8.159], [8.227, 6.361, 5.54], [2.518, 5.683, 5.084], [9.652, 5.1, 2.44], [13.729, 0.177, 6.771], [4.367, 13.838, 13.788], [5.314, 8.453, 3.147], [3.447, 11.113, 10.112], [6.936, 12.508, 10.822], [5.204, 7.66, 10.678], [7.574, 5.212, 9.551], [1.751, 1.844, 4.052]], "Te": [[13.604, 0.255, 1.571], [5.25, 4.032, 12.122], [13.553, 5.454, 2.561], [1.86, 11.588, 6.284], [5.231, 12.467, 3.734], [1.406, 5.666, 12.493], [11.781, 2.513, 4.337], [7.066, 9.244, 8.44], [7.935, 0.416, 4.99], [5.568, 3.844, 4.442], [2.982, 0.575, 8.959], [1.137, 14.009, 12.281], [10.659, 0.767, 11.671], [7.926, 12.534, 0.116], [7.363, 2.544, 1.031], [3.983, 5.253, 1.847]]}}, "run_times": ["melt and quench on a learned NEP in LAMMPS, and an anneal on PET-MAD-S 1.6, 6 runs (98 to 102 atoms): 871 to 1,323 s each on 4 vCPUs (AMD EPYC).", "r²SCAN+rVV10 relaxation in VASP, 6 runs (98 to 102 atoms): 600 to 1,154 s each on 16 vCPUs (AMD EPYC, Intel Xeon).", "r²SCAN response to a field in VASP, 2 runs (98 to 102 atoms): 3,717 to 5,495 s each on 16 vCPUs (AMD EPYC).", "r²SCAN+rVV10 force constants in VASP, 2 runs (98 to 102 atoms): 469 to 543 s each on 16 vCPUs (AMD EPYC, Intel Xeon).", "r²SCAN+rVV10 elastic constants in VASP, 6 runs (98 to 102 atoms): 734 to 1,063 s each on 16 vCPUs (AMD EPYC, Intel Xeon).", "HSE06 levels in VASP, 4 runs (98 to 102 atoms): 64 to 310 s each on 16 vCPUs (AMD EPYC, Intel Xeon).", "r²SCAN optical spectrum in VASP, 4 runs (98 to 102 atoms): 403 to 625 s each on 16 vCPUs (AMD EPYC, Intel Xeon).", "r²SCAN response to a field in VASP, with no result, 2 runs: 36 to 60 s each on 16 vCPUs (AMD EPYC, Intel Xeon)."]}